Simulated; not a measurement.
{"formula": "GdCo2Ge2", "space_group": "I4/mmm", "property": "magnetic moments under pressure", "method": {"name": "r²SCAN, from cells of slightly less and more volume with the shape and atoms relaxed, at 0 K", "program": "dft", "known_error": "In our tests of r²SCAN on three strongly magnetic metals, the net moment's fall with pressure was within 12% of the measured one in two of them, but three times too small in YFe₂, and in 29 crystals whose d ln m/d ln V was 1 or more, another meta-GGA found no magnetic order in half, and typically differed by a factor of two in the rest."}, "notes": ["The remaining notes are on the crystal's structure and ground state.", "r²SCAN puts the magnetic metals Cr, Fe and Co too low in energy beside many of their compounds, so one that has been made can seem unstable, most of all where that element is among its competing phases.", "r²SCAN can choose the wrong magnetic order in a metal."], "caution": "Some of these results are doubtful; see the notes after them.", "values": {"log_moment_slope_with_log_volume": 0.1, "hydrostatic_bulk_modulus_GPa": 135}, "structure": {"cell": {"a": 3.937, "c": 10.142}, "sites": [["Gd", "2a", 0, 0, 0], ["Co", "4d", 0, 0.5, 0.25], ["Ge", "4e", 0, 0, 0.3706]], "relaxed_in": "r²SCAN", "starting_structure": "a calculated one from the Materials Project"}, "ground_state": {"method": "r²SCAN", "program": "dft", "energy_above_hull_meV_per_atom": 11, "magnetic_order": "antiferromagnetic", "kind_of_order_is_decided_in_this_method": false}, "notes_on_the_results": {"notes": ["With 2% less and more volume (steps of 0.02 in ln V), and the shape and atoms relaxed, in the same magnetic order, the pressure changes by +2.84 and −2.57 GPa, which is a bulk modulus of 135 GPa. Each 1% of volume changes a by 0.31% and c by 0.37%.", "The integral of the spin density's size, which is 1.53 μB per atom, changes by +0.01% when squeezed and by +0.40% when stretched, so d ln m/d ln V is 0.10.", "Its elastic constants didn't settle whether the structure is mechanically stable, and these results are for it with its symmetry kept.", "The remaining notes are on the crystal's structure and ground state.", "The crystal lies 11 meV per atom above another structure of this formula, one from the Materials Project in space group I4/mmm, which starts out like this one and relaxes to a lower minimum that is 2% larger in volume."]}, "run_times": {"this_property": ["r²SCAN relaxation in a fixed cell, 7 runs (10 atoms, 588 k-points, spin-polarised): from 30 s (2 steps) to 56 s (4 steps) on 16 vCPUs (AMD EPYC), summing to 4.5 min."]}}